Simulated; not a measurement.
{"formula": "BaO3", "space_group": "Aea2", "property": "pair of antisites", "of": {"defect": "Ba and O on each other's sites", "charge": 0}, "method": {"name": "r²SCAN supercell, relaxed in a fixed cell", "program": "dft", "known_error": "It wasn't checked against measurement; in our tests larger cells changed it by up to 0.52 eV, and may change it by more where the two atoms aren't neighbours or leave their sites."}, "notes": ["Only the neutral defect was calculated, though in a crystal with a gap a charged one may cost less.", "An element's sites are numbered in the order in which the structure lists them.", "The remaining notes are on the crystal's structure and ground state.", "The gap in r²SCAN is typically 20 to 30% too narrow, by our tests."], "caution": "Some of these results are doubtful; see the notes after them.", "structure": {"cell": {"a": 5.863, "b": 7.225, "c": 6.33}, "sites": [["Ba", "4a", 0, 0, 0], ["O", "4a", 0, 0, 0.4721], ["O", "8b", 0.093, 0.1436, 0.6061]], "relaxed_in": "r²SCAN", "starting_structure": "a calculated one from the Open Quantum Materials Database"}, "values": {"energy_to_exchange_two_nearby_atoms_eV": null}, "ground_state": {"method": "r²SCAN", "program": "dft", "energy_above_hull_meV_per_atom": 103, "magnetic_order": "none"}, "notes_on_the_results": {"notes": ["Those differ slightly, which adds to the error of any difference between the runs, and can by itself fail a check.", "Its energy isn't settled. Of the 14 atoms over 5.1 Å away, it moves 2 by more than the 0.5 Å that is allowed. The largest such move is O's 1.15 Å, so the supercell may be too small for it, or the crystal unstable. In a supercell of 64 atoms that repeats every 11.3 Å, the calculation gave 3.59 eV for the exchange of Ba–O2 (4.01 Å). A lone swap's energy in this crystal may be very different, so nothing here counts as a value. A learned potential (PET-OMat) gave DFT its first guess. Ba–O2 (2.76 Å), Ba–O2 (2.72 Å), Ba–O2 (2.69 Å), Ba–O1 (2.94 Å), Ba–O1 (2.99 Å), Ba–O1 (3.34 Å), Ba–O2 (3.69 Å) and Ba–O1 (3.62 Å) don't count, since on relaxing one of the two atoms goes back to its own site. But the exchange of Ba–O2 (2.72 Å) then leaves another defect, with an atom of O 1.1 Å from the nearest O site. That takes only about 0.3 eV, on the relaxation's k-points and with no further check, so the crystal may disorder more easily than its swap suggests."]}, "run_times": {"this_property": ["The learned potential PET-OMat, relaxations of a supercell with an antisite pair, 2 runs (64 atoms): 2.3 min (6 defect positions) and 2.5 min (3 defect positions) on 16 vCPUs (AMD EPYC).", "r²SCAN relaxation in a fixed cell, 13 runs (64 atoms, 8 k-points): from 44 s (9 steps) to 4.1 min (spin-polarised, 21 steps) on 16 vCPUs (Intel Xeon), summing to 28 min.", "r²SCAN single point, 21 runs (64 atoms): from 26 s to 1.7 min (both of those: 8 k-points, spin-polarised) on 16 vCPUs (Intel Xeon), summing to 20 min.", "r²SCAN single point, 2 runs (8 atoms): 7 s (64 k-points) and 10 s (128 k-points) on 4 vCPUs (Intel Xeon).", "r²SCAN single point (64 atoms, 8 k-points, spin-polarised): 3.0 min on 16 vCPUs (Intel Xeon).", "Together these used 15 vCPU-hours.", "Its runs, timed or not, include those on the perfect crystal."]}}